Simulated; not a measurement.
{"formula": "CsCl", "space_group": "Pm-3m", "property": "relaxed structure and ground state", "method": {"name": "PBEsol", "program": "dft", "in_general": "The crystal is relaxed with density functional theory in a plane-wave PAW code, using PBEsol, a GGA functional, with spin. DFT starts from a learned potential's guess (PET-MAD or PET-OMat) where that lies near the starting structure, and from the starting structure too where the guess goes far. A few collinear magnetic orders are tried wherever a moment survives, and the relaxation keeps the starting symmetry unless such an order lowers it. All this is at 0 K, for perfectly ordered crystals, without zero-point energy, spin–orbit coupling, a Hubbard U or long-range dispersion forces."}, "values": {"volume_Å3_per_atom": 33.67, "density_g_per_cm3": 4.15, "formation_energy_eV_per_atom": -2.007, "band_gap_eV": 5.23, "least_direct_gap_eV": 5.23, "magnetic_order": "none"}, "structure": {"cell": {"a": 4.068}, "sites": [["Cs", "1a", 0, 0, 0], ["Cl", "1b", 0.5, 0.5, 0.5]], "relaxed_in": "PBEsol", "starting_structure": "a measured one from the Crystallography Open Database", "before_relaxation": {"space_group": "Pm-3m", "cell": {"a": 4.115}, "sites": [["Cs", "1a", 0, 0, 0], ["Cl", "1b", 0.5, 0.5, 0.5]]}}, "measured": ["Measured at an unlisted temperature: a = 4.123 Å (Wyckoff, Crystal Structures, volume 1, 1963; COD 9008789). The relaxed volume is 4.0% smaller.", "The calculation began from the structure of COD 9009743 (the Crystallography Open Database).", "That cell is probably in kX units, and so 0.2% too short, which makes its volume 0.6% too small."], "notes_on_the_results": {"notes": ["Relaxed CsCl: space group Pm-3m, 2 atoms in the primitive cell, 33.67 Å³ per atom, 4.15 g/cm³", "Neighbours: Cs has 8 Cl at 3.52 Å [CsCl₈ cube]. Cl has 8 Cs at 3.52 Å.", "Formation energy: −2.007 eV per atom, from bcc Cs (space group Im-3m) and Cl₂ molecules.", "Magnetism: no moments survive from a start with parallel spins.", "Band gap (PBEsol): 5.23 eV, direct, at Γ."]}, "run_times": {"this_calculation": ["PBEsol single point, 2 runs (2 atoms): 3 s (128 k-points, spin-polarised) and 4 s (9×9×9 k-mesh) on 4 vCPUs (Intel Xeon).", "PBEsol relaxation (2 atoms, 128 k-points, 6 steps): 7 s on 4 vCPUs (Intel Xeon).", "PBEsol single point with band energies, 2 runs (2 atoms, 128 k-points): 1 s (bands at 48 k-points) and 2 s (bands at 2 k-points) on 4 vCPUs (Intel Xeon).", "Together these used 68 vCPU-seconds."]}}